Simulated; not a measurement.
{"material": "amorphous SiO₂/largely crystalline HfO₂ with an oxide layer of 75% La and 25% Tl", "family": "dipole layers between amorphous silica and largely crystalline hafnia", "design": {"dopant": "Tl", "codopant": "La", "share": 75}, "added_cations_1e14_per_cm2": {"La": 5.44, "Tl": 1.81}, "method": "Learned potentials made this structure. NEP89 quenched the two films, and PET-MAD relaxed them, and then, with every mass set to 25 u, melted the middle of the stack at 5000 K, held it at 3200 K for 4.5 ps, cooled it to 1400 K in 9 ps and then to 100 K, and relaxed it. r²SCAN at 500 eV (PAW, Γ point, dipole correction) then relaxed it for up to 12 steps, towards 0.12 eV/Å. Atoms tagged 0 stayed where the potentials put them, and those tagged 2 moved as one body. The undoped stacks' and crystalline oxides' values were calculated beforehand in the DFT code, with the same PAW files. A threshold shift is the vacuum step of a blank, which is the same stack with a layer of HfO₂, less this stack's.", "check_against_measurements": "This method missed its check: for six elements, differences between mean shifts were 0.32 V off, where 0.25 was allowed and predicting no change gives 0.44. That supports a large change's direction, and not its size. The other quantities are unchecked. No measured shift was compared for Tl.", "limits": "There is no silicon channel, gate metal or fixed charge, and the layer was put at the interface by hand. The potentials have no explicit long-range electrostatics. PET-MAD's energies favour large dipoles more than r²SCAN's do, so it probably exaggerates differences between layers. The slab's free faces can set its gap. The melt's height is fixed by an assumed volume for each oxide, which the added thickness mostly repeats.", "note": "This is one small glass. Its step scatters from glass to glass by 0.6 to 1.2 V, depending on the layer, so only the mean of many is a prediction. A state's shares are as the DFT code divides it among the atoms, and another division would give other shares.", "zero_of_the_shifts": "The blank only adds HfO₂ to HfO₂, which should shift nothing, yet its vacuum step lies 0.26 ± 0.05 V from that of the stack with no layer, for an unknown cause. So the zero of these shifts is unsure by about that much, and those from the blank were mostly more negative than the measured ones.", "threshold_shift_of_all_cells_V": {"mean": -0.825, "standard_error": 0.069, "cells": 127, "mean_from_the_stack_with_no_layer": -0.556}, "r2SCAN": {"vacuum_step_hafnia_less_silica_eV": 0.174, "slab_gap_eV": 3.736, "highest_filled_state_shares": {"Si": 0.0, "O": 0.95, "Hf": 0.04, "La": 0.0, "Tl": 0.0}, "lowest_empty_state_shares": {"Si": 0.04, "O": 0.4, "Hf": 0.01, "La": 0.04, "Tl": 0.52}, "threshold_shift_V": -1.135, "largest_force_left_eV_per_angstrom": 0.104, "dopants": {"La": {"effective_coordination_number": 5.41, "oxygen_bond_angstrom": 2.447, "share_of_its_oxygens_on_Si": 0.48, "share_of_its_oxygens_on_Hf": 0.67}, "Tl": {"effective_coordination_number": 4.1, "oxygen_bond_angstrom": 2.801, "share_of_its_oxygens_on_Si": 0.82, "share_of_its_oxygens_on_Hf": 0.18}}, "Si_O_Si_bridges": 42, "oxygens_on_one_Si": 12, "O_O_bonds": 0}, "structure_from_the_learned_potentials": {"cell_angstrom": [10.5, 10.5, 29.0], "elements": "Si O Si O O Si Si O Si O O O O Si O Si O O O O Si O Si O O Si Si Si O O O O Si O O Si O O O Si O O O Si O Si O O O O O O O Si Si O O O O O O O Si Si Si O Si O O Si O O Hf Hf Hf Hf Hf O O O Hf Hf O Hf Hf O O O O O O Hf O O O O O O Hf Hf O Hf O O O O O O Hf O O O Hf O Hf O Hf Hf O O O O O Hf O Hf O O O O O Hf Hf O Hf Hf O O O O O O O O La O O O La La Tl La O La O O La O O Tl O O", "tags": "111100101001000000000101111000010101001010100010101100110001111111110011222122222111221121121212111112121112121222121121221212121221122121112122111111111111111111", "positions_angstrom": [[7.97, 5.304, 8.375], [3.018, 10.012, 13.964], [0.321, 9.066, 11.41], [9.226, 0.102, 15.028], [0.617, 8.298, 5.575], [5.634, 7.336, 8.256], [4.296, 2.463, 11.159], [6.863, 6.361, 8.706], [9.435, 1.703, 15.326], [8.092, 10.269, 7.652], [0.619, 5.64, 5.711], [5.099, 7.922, 9.639], [3.835, 1.949, 5.085], [0.667, 4.243, 6.541], [4.625, 6.351, 7.43], [8.202, 0.136, 6.057], [4.425, 3.103, 7.327], [7.179, 9.641, 5.245], [0.771, 4.534, 8.14], [8.822, 2.155, 8.286], [4.677, 1.736, 8.165], [5.765, 2.792, 11.641], [8.435, 2.931, 6.919], [2.645, 8.602, 9.353], [4.2, 5.323, 13.239], [3.168, 5.246, 12.013], [3.005, 10.264, 12.381], [1.352, 7.004, 6.171], [7.817, 1.752, 5.934], [5.42, 7.312, 5.084], [9.778, 3.491, 6.219], [9.289, 6.167, 7.888], [3.579, 0.453, 5.728], [8.722, 1.694, 12.139], [2.006, 3.444, 6.108], [3.713, 8.002, 10.444], [9.753, 10.49, 5.577], [1.272, 7.04, 7.805], [3.368, 6.518, 10.999], [5.799, 8.831, 5.65], [3.85, 9.066, 11.653], [2.869, 7.014, 5.623], [1.487, 10.176, 11.696], [7.788, 0.97, 8.7], [6.238, 1.427, 8.489], [0.658, 9.84, 6.073], [6.221, 7.023, 13.632], [2.009, 0.063, 5.518], [8.856, 4.634, 9.616], [0.725, 9.852, 7.682], [7.937, 0.334, 10.159], [7.094, 9.966, 12.727], [3.978, 0.544, 7.306], [3.627, 3.347, 5.931], [0.344, 6.116, 11.936], [0.138, 8.69, 9.838], [5.976, 8.555, 7.243], [4.214, 4.76, 5.332], [7.401, 4.099, 7.442], [1.621, 5.3, 12.53], [8.829, 6.006, 15.387], [3.543, 1.261, 12.026], [5.457, 5.735, 14.225], [10.238, 5.419, 9.023], [8.151, 0.221, 11.81], [3.989, 1.928, 9.622], [1.199, 8.536, 8.63], [9.413, 5.699, 12.47], [4.566, 9.791, 5.167], [4.319, 6.324, 5.827], [9.438, 9.624, 11.962], [0.5, 5.982, 10.295], [6.82, 4.451, 22.384], [9.407, 2.698, 23.483], [4.157, 9.7, 23.476], [0.058, 6.257, 16.275], [9.409, 9.698, 23.48], [8.26, 0.951, 23.908], [5.41, 6.199, 21.9], [2.689, 6.2, 22.096], [1.573, 4.451, 22.387], [5.657, 6.112, 19.704], [1.188, 9.815, 18.098], [0.29, 2.694, 19.755], [9.406, 6.197, 23.482], [5.451, 4.454, 23.859], [9.666, 6.528, 18.073], [6.658, 4.387, 20.313], [0.2, 7.953, 23.849], [4.215, 5.084, 18.76], [7.401, 8.608, 15.719], [1.573, 7.951, 22.379], [1.618, 2.571, 18.205], [8.259, 4.451, 23.911], [6.641, 9.387, 18.146], [0.2, 4.446, 23.857], [10.27, 4.22, 16.744], [1.279, 0.931, 20.309], [2.8, 8.696, 18.57], [1.444, 3.332, 16.4], [6.531, 0.904, 20.265], [6.822, 7.946, 22.381], [6.897, 6.254, 18.159], [2.686, 2.703, 22.099], [9.262, 1.196, 19.743], [1.844, 5.302, 15.733], [6.327, 2.766, 18.141], [0.162, 2.693, 21.901], [3.4, 5.734, 16.981], [7.941, 6.197, 22.089], [6.807, 7.903, 20.265], [5.407, 2.709, 21.9], [6.823, 0.951, 22.381], [2.686, 9.701, 22.088], [10.366, 9.964, 19.672], [5.449, 0.952, 23.848], [7.684, 10.375, 16.62], [5.55, 9.644, 19.763], [8.26, 7.944, 23.908], [9.141, 3.706, 19.162], [7.936, 2.702, 22.094], [3.01, 7.954, 23.906], [3.917, 10.429, 18.954], [4.157, 2.702, 23.486], [1.567, 8.05, 20.216], [1.571, 0.95, 22.382], [9.517, 8.036, 20.046], [3.01, 0.949, 23.907], [1.819, 6.623, 18.063], [0.159, 9.702, 21.895], [5.45, 7.951, 23.852], [8.112, 7.875, 18.596], [7.568, 2.617, 19.663], [3.009, 4.454, 23.916], [4.158, 6.201, 23.485], [0.446, 6.439, 19.693], [5.409, 9.696, 21.893], [9.135, 9.527, 17.942], [0.636, 7.711, 12.238], [3.49, 3.665, 16.744], [0.166, 6.196, 21.902], [1.178, 4.545, 20.226], [0.2, 0.946, 23.855], [7.933, 9.698, 22.099], [4.104, 2.626, 18.817], [5.914, 0.368, 15.822], [4.798, 6.265, 15.641], [6.394, 4.436, 14.474], [7.86, 3.708, 12.584], [7.866, 4.269, 16.614], [4.804, 2.176, 14.646], [8.502, 7.941, 13.879], [3.318, 3.801, 11.269], [5.123, 8.866, 15.04], [4.42, 7.816, 19.434], [0.612, 1.798, 15.382], [1.194, 9.814, 15.717], [8.807, 2.957, 14.547], [0.184, 7.955, 15.216], [0.908, 2.053, 10.212], [8.636, 1.779, 16.767], [3.254, 8.422, 16.638]]}, "structure_after_r2SCAN": {"cell_angstrom": [10.5, 10.5, 29.0], "elements": "Si O Si O O Si Si O Si O O O O Si O Si O O O O Si O Si O O Si Si Si O O O O Si O O Si O O O Si O O O Si O Si O O O O O O O Si Si O O O O O O O Si Si Si O Si O O Si O O Hf Hf Hf Hf Hf O O O Hf Hf O Hf Hf O O O O O O Hf O O O O O O Hf Hf O Hf O O O O O O Hf O O O Hf O Hf O Hf Hf O O O O O Hf O Hf O O O O O Hf Hf O Hf Hf O O O O O O O O La O O O La La Tl La O La O O La O O Tl O O", "tags": "111100101001000000000101111000010101001010100010101100110001111111110011222122222111221121121212111112121112121222121121221212121221122121112122111111111111111111", "positions_angstrom": [[7.971, 5.311, 8.357], [2.926, 10.162, 13.897], [0.299, 9.183, 11.378], [9.098, 0.583, 14.899], [0.617, 8.298, 5.575], [5.634, 7.336, 8.256], [4.218, 2.587, 11.098], [6.863, 6.361, 8.706], [9.306, 2.184, 15.185], [8.092, 10.269, 7.652], [0.619, 5.64, 5.711], [5.09, 7.937, 9.631], [3.835, 1.949, 5.085], [0.667, 4.243, 6.541], [4.625, 6.351, 7.43], [8.202, 0.136, 6.057], [4.425, 3.103, 7.327], [7.179, 9.641, 5.245], [0.771, 4.534, 8.14], [8.822, 2.155, 8.286], [4.677, 1.736, 8.165], [5.69, 2.966, 11.55], [8.435, 2.931, 6.919], [2.645, 8.683, 9.291], [4.051, 5.537, 13.163], [3.042, 5.365, 11.937], [2.977, 10.396, 12.31], [1.352, 7.004, 6.171], [7.817, 1.752, 5.934], [5.42, 7.312, 5.084], [9.778, 3.491, 6.219], [9.277, 6.169, 7.84], [3.579, 0.453, 5.728], [8.703, 1.921, 11.982], [2.006, 3.444, 6.108], [3.689, 8.102, 10.408], [9.753, 10.49, 5.577], [1.272, 7.04, 7.805], [3.237, 6.642, 10.934], [5.799, 8.831, 5.65], [3.833, 9.205, 11.581], [2.869, 7.014, 5.623], [1.47, 10.288, 11.621], [7.788, 0.97, 8.7], [6.238, 1.427, 8.489], [0.658, 9.84, 6.073], [6.011, 7.363, 13.538], [2.009, 0.063, 5.518], [8.863, 4.659, 9.598], [0.725, 9.852, 7.682], [7.942, 0.344, 10.145], [7.089, 10.205, 12.702], [3.978, 0.544, 7.306], [3.627, 3.347, 5.931], [0.246, 6.251, 11.868], [0.113, 8.748, 9.824], [5.976, 8.555, 7.243], [4.214, 4.76, 5.332], [7.401, 4.099, 7.442], [1.486, 5.366, 12.45], [8.634, 6.444, 15.244], [3.503, 1.4, 12.009], [5.277, 6.055, 14.129], [10.243, 5.45, 8.984], [8.156, 0.409, 11.778], [3.98, 1.972, 9.597], [1.184, 8.556, 8.628], [9.276, 5.893, 12.32], [4.566, 9.791, 5.167], [4.319, 6.324, 5.827], [9.465, 9.84, 11.953], [0.458, 6.102, 10.233], [6.423, 5.042, 22.215], [9.011, 3.289, 23.314], [3.76, 10.291, 23.306], [-0.164, 6.743, 16.208], [9.013, 10.288, 23.311], [7.864, 1.542, 23.739], [5.014, 6.79, 21.73], [2.293, 6.791, 21.926], [1.177, 5.042, 22.218], [5.307, 6.711, 19.563], [0.893, 10.304, 17.882], [-0.054, 3.265, 19.58], [9.01, 6.787, 23.313], [5.054, 5.044, 23.69], [9.252, 7.017, 17.917], [6.277, 4.964, 20.139], [-0.196, 8.544, 23.68], [3.836, 5.718, 18.65], [7.294, 9.029, 15.704], [1.177, 8.542, 22.21], [1.357, 3.152, 18.103], [7.863, 5.042, 23.742], [6.285, 9.973, 17.93], [-0.196, 5.037, 23.687], [10.076, 4.714, 16.629], [0.922, 1.497, 20.128], [2.47, 9.191, 18.495], [1.266, 3.85, 16.274], [6.136, 1.498, 20.092], [6.426, 8.536, 22.211], [6.49, 6.855, 17.974], [2.29, 3.294, 21.93], [8.916, 1.766, 19.601], [1.617, 5.839, 15.596], [6.066, 3.325, 17.968], [-0.234, 3.284, 21.732], [3.113, 6.357, 16.847], [7.544, 6.788, 21.92], [6.478, 8.499, 20.076], [5.011, 3.3, 21.73], [6.427, 1.542, 22.212], [2.29, 10.292, 21.918], [10.037, 10.517, 19.501], [5.053, 1.543, 23.678], [7.472, 10.904, 16.433], [5.216, 10.225, 19.579], [7.864, 8.534, 23.739], [8.781, 4.259, 18.945], [7.539, 3.293, 21.925], [2.614, 8.545, 23.737], [3.577, 10.943, 18.732], [3.761, 3.293, 23.316], [1.18, 8.636, 20.051], [1.174, 1.541, 22.212], [9.156, 8.596, 19.853], [2.613, 1.54, 23.737], [1.386, 7.14, 17.922], [-0.238, 10.293, 21.726], [5.054, 8.542, 23.683], [7.749, 8.44, 18.386], [7.236, 3.18, 19.539], [2.613, 5.045, 23.747], [3.762, 6.792, 23.316], [0.041, 6.999, 19.535], [5.013, 10.287, 21.723], [8.806, 10.134, 17.839], [0.586, 7.826, 12.206], [3.263, 4.191, 16.646], [-0.231, 6.787, 21.733], [0.778, 5.118, 20.073], [-0.196, 1.536, 23.686], [7.536, 10.289, 21.929], [3.817, 3.257, 18.744], [5.721, 0.79, 15.556], [4.61, 6.589, 15.523], [6.246, 4.777, 14.359], [7.675, 4.0, 12.464], [7.662, 4.781, 16.553], [4.503, 2.611, 14.614], [8.307, 8.241, 13.784], [3.25, 3.928, 11.204], [4.979, 9.149, 15.094], [4.056, 8.415, 19.455], [0.478, 2.263, 15.285], [0.966, 10.282, 15.539], [8.766, 3.402, 14.309], [-0.05, 8.42, 15.107], [0.418, 2.366, 10.863], [8.414, 2.304, 16.559], [3.112, 8.602, 16.643]]}, "run_times": ["melt and quench of 2 cells with the learned potential PET-MAD, 64 runs (162 atoms): 4,202 to 8,250 s each on 4 vCPUs (AMD EPYC).", "r²SCAN relaxation, 127 runs (162 atoms): 141 to 1,299 s each on 16 vCPUs (AMD EPYC, Intel Xeon).", "HSE06 single point, 4 runs (162 atoms): 503 to 770 s each on 16 vCPUs (AMD EPYC, Intel Xeon)."]}